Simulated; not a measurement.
{"formula": "Nb3W", "space_group": "Fm-3m", "property": "plasma frequency and Fermi velocity", "method": {"name": "r²SCAN", "program": "The DFT code and BoltzTraP2 26.3.1", "known_error": "In our tests on 28 metals, its plasma frequencies missed the measured ones by 13% in the median and were mostly too high, most of all in the magnets Fe and FeSn, at 1.7 and 2.6 times the measured."}, "notes": ["BoltzTraP2 interpolated the bands from 104 irreducible k-points. The sums over the Fermi surface are at 300 K, without spin–orbit coupling. The plasma frequency is Drude's, unscreened. All electrons are taken to have one mean free path λ, which isn't calculated. Correlations that make electrons heavier are left out."], "values": {"plasma_frequency_eV": 8.55, "rms_fermi_velocity_1e5_m_per_s": 6.82, "resistivity_times_mean_free_path_1e-16_ohm_m2": 4.94}, "structure": {"cell": {"a": 6.523}, "sites": [["Nb", "4a", 0, 0, 0], ["Nb", "8c", 0.25, 0.25, 0.25], ["W", "4b", 0.5, 0.5, 0.5]], "relaxed_in": "r²SCAN", "starting_structure": "a calculated one from the Open Quantum Materials Database"}, "ground_state": {"method": "r²SCAN", "program": "dft", "energy_above_hull_meV_per_atom": 9, "magnetic_order": "none"}, "run_times": {"this_property": ["r²SCAN single point with band energies, 3 runs (4 atoms, 9×9×9 k-mesh): from 7 s (bands at 45 k-points) to 9 s (bands at 320 k-points) on 4 vCPUs (AMD EPYC), summing to 23 s.", "BoltzTraP2, band interpolation and Boltzmann transport, 2 runs (4 atoms, 5 bands): 15 s (45 irreducible k-points) and 16 s (104 irreducible k-points) on 4 vCPUs (AMD EPYC).", "Together these used 3.6 vCPU-minutes."]}}